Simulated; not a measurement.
{"formula": "Zn2SnGeN4", "space_group": "Pmn2_1", "property": "spin–orbit splittings at the band edges", "method": {"name": "r²SCAN with spin–orbit coupling", "program": "dft", "known_error": "In our tests on 11 semiconductors with no atom heavier than tellurium, r²SCAN's split-off energies were typically 5% under the measured ones (in Carrier and Wei, arXiv:cond-mat/0403409), while its gaps are usually too narrow, and its spin splittings have had only one test against measurement (Sakano et al., arXiv:1205.3005)."}, "notes": ["The bands, and so the gap, were made self-consistent with spin–orbit coupling, with no atom moved."], "values": {"r²SCAN_gap_without_the_coupling_eV": 1.03, "r²SCAN_gap_with_the_coupling_eV": 1.03, "valence_top_at": "Γ", "conduction_bottom_at": "Γ", "valence_spin_splitting_meV": 1, "valence_spin_splitting_coefficient_α_eV_Å": "under 0.05", "conduction_spin_splitting_meV": 0, "conduction_spin_splitting_coefficient_α_eV_Å": "under 0.05"}, "structure": {"cell": {"a": 6.487, "b": 5.702, "c": 5.335}, "sites": [["Zn", "4b", 0.2491, 0.1661, 0], ["Sn", "2a", 0, 0.341, 0.5004], ["Ge", "2a", 0, 0.6719, 0.0016], ["N", "2a", 0, 0.3608, 0.8885], ["N", "2a", 0, 0.674, 0.3506], ["N", "4b", 0.2339, 0.8284, 0.8833]], "relaxed_in": "r²SCAN", "starting_structure": "a calculated one from the Alexandria database"}, "ground_state": {"method": "r²SCAN", "program": "dft", "energy_above_hull_meV_per_atom": 11, "magnetic_order": "none"}, "notes_on_the_results": {"notes": ["Without the coupling, neither edge is a threefold level that lies clear of the other bands, so no split-off energy is given.", "Spins at the valence edge: the band's two branches lie within 1 meV of each other. Near Γ they have no splitting that is linear in k, or one with a coefficient under 0.05 eV Å.", "Spins at the conduction edge: the band's two branches lie within 1 meV of each other. Near Γ they have no splitting that is linear in k, or one with a coefficient under 0.05 eV Å.", "The remaining notes are on the crystal's structure and ground state.", "At its size, the gap in r²SCAN is typically 20 to 40% too narrow, by our tests, and can be under half the real one."]}, "run_times": {"this_property": ["r²SCAN+SOC single point with band energies (16 atoms, 48 k-points, with a search for the band edges): 2.7 min on 16 vCPUs (AMD EPYC)."]}}